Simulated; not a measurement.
{"formula": "K4B10O15(OH)4", "space_group": "C2/c", "property": "point defect", "of": {"defect": "interstitial K"}, "method": {"name": "r²SCAN supercell at one k-point, searched from several starting structures in PBEsol, relaxed in VASP, given its energies by single points in our DFT code, corrected for its size, and set against HSE06's band edges", "program": "VASP 6.6.1 for the supercells' structures, with our DFT code for their energies, our DFT code for the band edges and the permittivity, and pydefect 0.10.1 for the correction", "known_error": "This sort of defect wasn't checked systematically, but donors' levels deeper than 0.1 eV were 0.4 eV from measured ones on average, and anion vacancies' 0.6 eV; formation energies were 0.5 eV off for Schottky and Frenkel pairs, nearly all in halides, and a like calculation of neutral oxygen vacancies was 0.8 eV off. All those tests but the oxygen vacancies' had VASP's energies for the supercells, and not our DFT code's. The cells weren't relaxed again in our DFT code, which would usually change the energies only slightly."}, "notes": ["Charges from +1 to −1 were calculated, in a supercell of 148 atoms whose images lie 9.6 Å apart. There, at one mean-value k-point, away from Γ, VASP relaxed nine defect structures with PBEsol, and then, with r²SCAN, the best at each charge that the defect held. A relaxation stops, often at its first step in the second functional, once it is predicted to gain under 4 meV more in the first or 8 meV in the second, and that gain is counted. One that runs out of steps may have up to 50 meV left. The size correction (after Kumagai and Oba) uses a static permittivity of 4.8 to 5.6 by axis.", "Only its likeliest places were calculated, so a lower one may have been missed. Only the nearest neighbours are listed, so longer bonds may be left out. HSE06 often makes so wide a gap too narrow, by a few tenths of an eV or, in the widest, by over 2 eV, so levels may lie further from one edge or both than is given, and one just inside the true gap may be missed. The edges' error also passes into the formation energies of charged states, and of those with a shallow or localised carrier.", "The remaining notes are on the crystal's structure and ground state.", "The gap in r²SCAN is typically 20 to 30% too narrow, by our tests."], "caution": "Some of these results are doubtful; see the notes after them.", "values": {"host_band_gap_eV": 7.01, "stable_charges": null, "transition_levels": [{"charges": "+1/0", "above_valence_band_eV": null, "below_conduction_band_eV": null}], "formation_energy_with_fermi_level_at_valence_band_top_eV": {"+1": -1.68, "0": null}, "formation_energy_with_fermi_level_in_mid_gap_eV": 1.82, "growth_for_these_energies": {"favours_the_defect": "most", "chemical_potentials_from_elements_at_0_K_eV": {"K": -2.32}, "in_equilibrium_with": ["H₂ gas at 1000 K and 1 bar", "solid K₂B₄O₇ from the Materials Project", "solid K₂B₄O₅(OH)₄"]}, "opposite_growth": {"chemical_potentials_from_elements_at_0_K_eV": {"K": -3.21}, "in_equilibrium_with": ["O₂ gas at 1000 K and 1 bar", "solid K₅B₁₉O₃₁ from the Materials Project", "solid KB₅O₇(OH)₂·H₂O from the Materials Project"], "adds_to_formation_energy_eV": 0.89}, "unpaired_electrons": {"+1": 0, "0": 1}}, "structure": {"cell": {"a": 18.021, "b": 6.852, "c": 13.239, "beta": 95.19}, "sites": [["K", "8f", 0.0611, 0.1333, 0.4326], ["K", "8f", 0.2162, 0.3907, 0.347], ["H", "8f", 0.0625, 0.3428, 0.2239], ["H", "8f", 0.1684, 0.0912, 0.8451], ["B", "8f", 0.036, 0.34, 0.83], ["B", "8f", 0.0828, 0.1569, 0.6879], ["B", "8f", 0.109, 0.3909, 0.9977], ["B", "8f", 0.1303, 0.1645, 0.1453], ["B", "8f", 0.2259, 0.4038, 0.0993], ["O", "4e", 0, 0.5392, 0.25], ["O", "8f", 0.019, 0.2063, 0.6299], ["O", "8f", 0.0731, 0.4598, 0.9104], ["O", "8f", 0.0887, 0.2327, 0.0495], ["O", "8f", 0.0939, 0.2267, 0.233], ["O", "8f", 0.0957, 0.2191, 0.7866], ["O", "8f", 0.136, 0.0474, 0.6455], ["O", "8f", 0.1739, 0.4949, 0.0317], ["O", "8f", 0.2049, 0.0123, 0.8883], ["O", "8f", 0.2089, 0.2414, 0.1503]], "relaxed_in": "r²SCAN", "starting_structure": "a measured one from the Crystallography Open Database"}, "ground_state": {"method": "r²SCAN", "program": "our DFT code", "energy_above_hull_meV_per_atom": 0, "magnetic_order": "none"}, "notes_on_the_results": {"notes": ["Aligned by the mean electrostatic potential, HSE06's valence-band top lies 0.85 eV below r²SCAN's, and its conduction-band bottom 0.30 eV above r²SCAN's, whose gap is 5.85 eV with the supercell's settings. Unless it is said below, a deep level stays put while those edges move, so its depth changes by that edge's shift.", "The formation energies and levels are from single points in our DFT code with r²SCAN, at the same k-point, on the structures that VASP relaxed: the perfect cell's and the defect's at charges of +1, 0 and −1, and also as the trapped electron distorts it. The elements' energies are our DFT code's too, as the chemical potentials are. The structures, the spins, the orbitals that decide which states count and the relaxation that follows a capture are VASP's. So are r²SCAN's own gap and band edges above.", "At a charge of +1, it has 5 O at 2.51 to 2.67 Å, 1 B at 2.94 Å and 1 K at 3.05 Å, and one K atom has moved 1.4 Å away from it. At a charge of −1, it has 7 O at 2.60 to 2.83 Å, 3 H at 2.81 to 3.09 Å, 3 B at 2.81 to 3.05 Å and 2 K at 3.01 to 3.08 Å, and 2 B atoms have moved 0.8 to 0.9 Å off their sites. At a charge of 0 the defect has the localised electron. 40% of its orbital is on one B, with 38% in all on three O and 14% in all on two K nearby. The B's 3 bonds to O, of 1.34 to 1.40 Å, lengthen by 0.08 Å. The B moves 0.41 Å out of the plane of those three.", "From its element at 0 K, whatever else that would form, it costs 2.32 eV less.", "The following capture's numbers are only for information, and aren't settled, since the energy of one of its two charges isn't. At a charge of 0 the defect can capture a hole from the valence-band top, which frees 5.25 eV. The atoms then move, by 2.7 amu^½ Å in mass-weighted distance, and give 2.45 eV to phonons, so the emission peaks at 2.80 eV. Of that relaxation, 0.36 eV is the correction for the cell's size, mostly for the ions' polarisation beyond it. The motion and its forces are only those within the cell. By the forces that set off that motion, the phonons' mean energy is 105 meV, and so the Huang–Rhys factor is 23. That makes the band 1.19 eV wide at half its height in the cold, and 1.22 eV at 300 K. The two states' parabolas cross 0.80 eV up, which is the classical barrier to capture without light. Any error in HSE06's gap passes into these energies.", "At a charge of −1 the defect has more electrons than its kind usually holds. The extra electrons may be trapped on the host's atoms beside it, and no run shows whether they would be lower if trapped far away.", "At a charge of 0 the electron is loosely trapped. In our tests such ones came out up to 1.1 eV deeper than in HSE06, so that charge's energy and levels aren't settled. A charge more negative than 0 would be unusual for this defect, and isn't counted. Whether a charge more negative than 0 is stable isn't known, since that turns on an energy that this method can't give.", "These numbers aren't settled, and are only for information. The charges that came out stable are +1, 0 and −1. With the Fermi level at the valence-band top, the formation energy came out at 3.57 eV at a charge of 0 and 9.30 eV at −1. A localised carrier's energy is from an orbital of the distorted cell without it, and moves with its band edge from r²SCAN to HSE06. Counted from the valence-band top, the runs put the level (+1/0) at 5.25 eV and the level (0/−1) at 5.73 eV.", "H₂ and O₂ are taken as no richer than at 1000 K and 1 bar, and all else is at 0 K. With the Fermi level less than 1.68 eV above the valence-band top its energy is below zero, so it would form until it had pushed the Fermi level back."]}, "run_times": {"this_property": ["Our DFT code, r²SCAN single point (74 atoms, 15 k-points): 25 s on 16 vCPUs (Intel Xeon).", "Our DFT code, HSE06 single point with band energies (74 atoms, 9 k-points, bands at 1 k-point): 3.9 min on 32 vCPUs (Intel Xeon).", "Our DFT code, r²SCAN single point with band energies (74 atoms, 30 k-points, bands at 4 k-points): 21 s on 16 vCPUs (Intel Xeon).", "Our DFT code, r²SCAN DFPT Γ-point phonons, permittivity and Born charges with their ground state (74 atoms, 15 k-points, further k-points of its own for the field's response): 6.8 min on 16 vCPUs (Intel Xeon).", "pydefect, finite-size charge corrections, 18 runs: 1 to 4 s each on 4 vCPUs, summing to 45 s.", "Our DFT code, r²SCAN single point, 5 runs (1 k-point): from 51 s (149 atoms, charged cell) to 3.8 min (149 atoms, spin-polarised) on 4 vCPUs (Intel Xeon), summing to 8.7 min.", "Our DFT code, r²SCAN single point with band energies (74 atoms, 30 k-points, bands at 12 k-points): 2.4 min on 4 vCPUs (Intel Xeon).", "Its runs, timed or not, include those on the perfect crystal, and any on an element, but not those behind its hull of competing phases."]}}